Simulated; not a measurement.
{"subject": "Diffusion of Si along the Σ9 (114)[1-10] symmetric tilt boundary of Cu (fcc)", "series": ["Solutes and the host's own atoms diffusing along the Σ9 (114)[1-10] symmetric tilt boundary of Cu (fcc), in which the moving element changes", "Diffusion of Si along grain boundaries of Cu (fcc), in which the boundary changes", "Diffusion of Si along the Σ9 (114)[1-10] symmetric tilt boundary of metals, in which the host changes"], "method": "Plane-wave PAW r²SCAN, at a cutoff of 450 eV, with no spin–orbit coupling, zero-point energy, tunnelling or entropy. The periodic cell has 216 sites and one defect, 10.1 Å from its images. Its size is fixed, as are the atoms at its second boundary, 11.5 Å away. The perfect crystal's cell has 108 sites, and meshes that are about as dense. A learned potential proposed the defect's forms and the hops between them, some of several atoms at once, within about 4.5 Å of the boundary. An optimiser of ours then relaxed on r²SCAN's forces the forms that might be lowest, and the forms and saddles of the lowest routes, aiming at 0.03 eV/Å, on 4 k-points and with a Gaussian smearing of 0.25 eV. Those runs had no spin. It passed by those of the host's hops that the potential, corrected by the case's DFT results, put about 0.3 eV or more under their route's top. Hops in which atoms pass from site to site in a ring round the cell were left out. Each relaxed hop was traced from end to end, in steps that move no atom by more than about 1 Å, so a short one may have no points but its ends and its top. No frequencies were calculated. Each energy is a single point on 24 k-points, with a search for lower electronic states, extrapolated from a smearing of 0.15 eV. There the program solves a few k-points and interpolates to the rest, and the search's trials take a coarser mesh. The other methods are such single points on r²SCAN's deciding structures, on 24 k-points, scaled to their own volume of Cu: PBEsol (360 eV, lengths × 0.9964) and RPBE (360 eV, lengths × 1.0269). Lengths, charges and moments are r²SCAN's. A route is a chain of hops that carries Si on without end, at least partly along the named direction, and its migration barrier is its highest point over that defect's lowest form. A guest and its vacancy or extra atom travel together, within about half the cell's width, so routes on which they part are left out. Each activation energy counts from the lowest state in its own cell, so where the boundary binds the mover it can have a higher one than the crystal and still carry more. An activation energy adds the cost of forming that defect from the lowest state of Si in the same cell, with the host's atoms taken from or given to the perfect crystal.", "known_errors": "In random cases without a gap, a second search, twice as hard and on another potential, changed the easiest direction's value by 0.03 eV on average (2% of the mean value), and by over 0.1 eV in 4 of 32, and the other direction's by 0.02 eV on average (1% of the mean value), and by over 0.1 eV in 3 of 32. In tests, mostly of metals' grain boundaries, a new search in a cell of about twice the area changed the easiest direction's value by 0.15 eV on average (8% of the mean value), and by over 0.1 eV in 7 of 12, and the other direction's by 0.13 eV on average (6% of the mean value), and by over 0.1 eV in 3 of 11. One ordered boundary or interface at 0 K isn't a real one, which is more disordered and has many routes.", "lab_check": "This sort missed its lab check, of activation energies in metals. Differences between guests in one metal were off by 0.41 eV, or 148% of their measured size. Differences between metals' self-diffusion were off by 0.50 eV, or 54% of their measured size. Most guests' measurements are of the triple product, which includes segregation, and were compared with the route's top over the guest in the perfect crystal. The median of three of our higher-energy boundaries stood for a polycrystal. Each was taken in its easiest direction, though a real polycrystal needs the harder ones too.", "clean_boundary": {"method": "r²SCAN", "crystal": "fcc", "sigma": 9, "disorientation_deg": 38.94, "energy_J_m2": 0.664, "excess_volume_A": 0.12, "work_of_separation_J_m2": 3.12, "roomiest_hole_radius_A": 1.9, "roomiest_hole_radius_in_the_bulk_A": 1.79, "repeat_in_coincidence_cells": 1, "found_by": "A search of 12,279 trials on interatomic potentials, ranked by the learned PET-MAD, varied the grains' slide, the boundary's number of atoms and its repeat, at the crystal's composition. r²SCAN relaxed the lowest candidates, and this is the lowest of those that ended soundly, or the simplest that ties with it."}, "in_the_perfect_crystal": [{"defect": "Si on a site", "searched": {"PET-MAD": {"starts": 5, "forms": 1}, "r²SCAN": {"forms": 1}}, "forms": [{"form": "A", "Si": {"neighbours_A": {"Cu": [2.52, 2.52, 2.52, 2.52, 2.52, 2.52, 2.52, 2.52, 2.52, 2.52, 2.52, 2.52]}, "next_atom_beyond_those_A": 3.6, "Voronoi_volume_A3": 11.3, "from_the_nearest_Cu_site_A": 0.0, "Bader_charge_e": 0.1}, "over_the_lowest_form_eV": {"r²SCAN": 0.0}}], "lowest_form_over_the_lowest_state_of_Si_here_eV": {"r²SCAN": 0.0, "PBEsol": 0.0, "RPBE": 0.0}}, {"defect": "Si in place of Cu, with one Cu vacancy", "searched": {"PET-MAD": {"starts": 20, "forms": 6, "paths": 10}, "r²SCAN": {"forms": 3, "paths": 2}}, "forms": [{"form": "A", "Si": {"neighbours_A": {"Cu": [2.48, 2.48, 2.48, 2.48, 2.51, 2.52, 2.52, 2.52, 2.52, 2.52, 2.53]}, "next_atom_beyond_those_A": 3.58, "Voronoi_volume_A3": 11.9, "from_the_nearest_Cu_site_A": 0.01, "Bader_charge_e": 0.11}, "emptiest_Cu_site_before_it_was_emptied": {"neighbours_A": {"Cu": [2.53, 2.53, 2.53, 2.53, 2.53, 2.53, 2.53, 2.53, 2.53, 2.53, 2.53, 2.53]}, "next_atom_beyond_those_A": 3.58, "Voronoi_volume_A3": 11.4}, "nearest_atom_to_that_site_now_A": 2.47, "Si_to_that_A": 2.52, "over_the_lowest_form_eV": {"r²SCAN": 0.0}}, {"form": "B", "Si": {"neighbours_A": {"Cu": [2.5, 2.5, 2.5, 2.5, 2.51, 2.51, 2.52, 2.52, 2.53, 2.53, 2.53, 2.53]}, "next_atom_beyond_those_A": 3.6, "Voronoi_volume_A3": 11.3, "from_the_nearest_Cu_site_A": 0.03, "Bader_charge_e": 0.09}, "emptiest_Cu_site_before_it_was_emptied": {"neighbours_A": {"Cu": [2.53, 2.53, 2.53, 2.53, 2.53, 2.53, 2.53, 2.53, 2.53, 2.53, 2.53, 2.53]}, "next_atom_beyond_those_A": 3.58, "Voronoi_volume_A3": 11.4}, "nearest_atom_to_that_site_now_A": 2.49, "Si_to_that_A": 3.54, "over_the_lowest_form_eV": {"r²SCAN": 0.04}}], "lowest_form_over_the_lowest_state_of_Si_here_eV": {"r²SCAN": 1.04, "PBEsol": 1.14, "RPBE": 0.91}, "main_hops": [{"hop": 1, "between_forms": ["A", "A"], "atoms_that_move_A": [["Cu", 2.42]], "Cu_at_the_top": {"neighbours_A": {"Si": [2.29], "Cu": [2.33, 2.35, 2.36, 2.67, 2.67, 2.76, 2.76]}, "next_atom_beyond_those_A": 3.26, "Voronoi_volume_A3": 14.3, "Bader_charge_e": 0.02}, "top_over_its_two_ends_eV": {"r²SCAN": [0.69, 0.69]}, "top_over_the_lowest_form_eV": {"r²SCAN": 0.69}}, {"hop": 2, "between_forms": ["A", "A"], "atoms_that_move_A": [["Si", 2.52]], "Si_at_the_top": {"neighbours_A": {"Cu": [2.28, 2.29, 2.29, 2.29, 2.72, 2.72, 2.72, 2.73]}, "next_atom_beyond_those_A": 3.33, "Voronoi_volume_A3": 14.1, "Bader_charge_e": 0.31}, "top_over_its_two_ends_eV": {"r²SCAN": [0.77, 0.77]}, "top_over_the_lowest_form_eV": {"r²SCAN": 0.77}}], "lowest_route_in_any_direction": {"hops_in_a_repeat": 4, "repeat_A": 2.53, "highest_hop": 2, "migration_barrier_eV": {"r²SCAN": 0.77, "PBEsol": 0.73, "RPBE": 0.65}}}, {"defect": "Si as an interstitial, or on a site beside an interstitial Cu atom", "not_calculated": "The learned potential put this defect's forms, and any routes that it found, over 1 eV above another's."}], "at_the_boundary": [{"defect": "Si on a site", "searched": {"PET-MAD": {"starts": 27, "forms": 11}, "r²SCAN": {"forms": 9}}, "forms": [{"form": "A", "Si": {"height_A": 0.59, "neighbours_A": {"Cu": [2.39, 2.4, 2.42, 2.44, 2.45, 2.45, 2.52, 2.52, 2.53, 2.53, 2.75]}, "next_atom_beyond_those_A": 3.42, "Voronoi_volume_A3": 11.4, "from_the_nearest_Cu_site_A": 0.02, "Bader_charge_e": 0.16}, "over_the_lowest_form_eV": {"r²SCAN": 0.0}}, {"form": "B", "Si": {"height_A": 3.04, "neighbours_A": {"Cu": [2.44, 2.44, 2.46, 2.46, 2.47, 2.47, 2.47, 2.47, 2.48, 2.53, 2.53]}, "next_atom_beyond_those_A": 3.41, "Voronoi_volume_A3": 11.2, "from_the_nearest_Cu_site_A": 0.01, "Bader_charge_e": 0.16}, "over_the_lowest_form_eV": {"r²SCAN": 0.07}}, {"form": "C", "Si": {"height_A": 2.15, "neighbours_A": {"Cu": [2.41, 2.43, 2.43, 2.47, 2.48, 2.48, 2.48, 2.51, 2.51, 2.53, 2.53]}, "next_atom_beyond_those_A": 3.41, "Voronoi_volume_A3": 11.3, "from_the_nearest_Cu_site_A": 0.01, "Bader_charge_e": 0.16}, "over_the_lowest_form_eV": {"r²SCAN": 0.08}}], "lowest_form_over_the_lowest_state_of_Si_here_eV": {"r²SCAN": 0.0, "PBEsol": 0.0, "RPBE": 0.0}}, {"defect": "Si in place of Cu, with one Cu vacancy", "searched": {"PET-MAD": {"starts": 275, "forms": 249, "paths": 301}, "r²SCAN": {"forms": 14, "paths": 12, "further_tops_looked_at": 7}}, "forms": [{"form": "A", "Si": {"height_A": 0.64, "neighbours_A": {"Cu": [2.36, 2.39, 2.39, 2.39, 2.4, 2.44, 2.47, 2.48, 2.48, 2.84]}, "next_atom_beyond_those_A": 3.37, "Voronoi_volume_A3": 11.7, "from_the_nearest_Cu_site_A": 0.08, "Bader_charge_e": 0.2}, "emptiest_Cu_site_before_it_was_emptied": {"height_A": 0.6, "neighbours_A": {"Cu": [2.43, 2.43, 2.44, 2.46, 2.47, 2.47, 2.53, 2.53, 2.53, 2.53, 2.74]}, "next_atom_beyond_those_A": 3.39, "Voronoi_volume_A3": 11.6}, "nearest_atom_to_that_site_now_A": 2.28, "Si_to_that_A": 2.58, "over_the_lowest_form_eV": {"r²SCAN": 0.0}}, {"form": "B", "Si": {"height_A": 1.59, "neighbours_A": {"Cu": [2.39, 2.4, 2.41, 2.47, 2.47, 2.48, 2.5, 2.5, 2.54, 2.63, 2.66]}, "next_atom_beyond_those_A": 3.57, "Voronoi_volume_A3": 11.7, "from_the_nearest_Cu_site_A": 0.03, "Bader_charge_e": 0.11}, "emptiest_Cu_site_before_it_was_emptied": {"height_A": 0.6, "neighbours_A": {"Cu": [2.43, 2.43, 2.44, 2.46, 2.47, 2.47, 2.53, 2.53, 2.53, 2.53, 2.74]}, "next_atom_beyond_those_A": 3.39, "Voronoi_volume_A3": 11.6}, "nearest_atom_to_that_site_now_A": 2.34, "Si_to_that_A": 2.56, "over_the_lowest_form_eV": {"r²SCAN": 0.02}}, {"form": "C", "Si": {"height_A": 1.61, "neighbours_A": {"Cu": [2.4, 2.41, 2.42, 2.43, 2.45, 2.48, 2.49, 2.53, 2.53, 2.62, 2.72]}, "next_atom_beyond_those_A": 3.55, "Voronoi_volume_A3": 11.6, "from_the_nearest_Cu_site_A": 0.03, "Bader_charge_e": 0.12}, "emptiest_Cu_site_before_it_was_emptied": {"height_A": 3.03, "neighbours_A": {"Cu": [2.45, 2.46, 2.48, 2.48, 2.48, 2.48, 2.49, 2.49, 2.49, 2.53, 2.53]}, "next_atom_beyond_those_A": 3.4, "Voronoi_volume_A3": 11.4}, "nearest_atom_to_that_site_now_A": 2.31, "Si_to_that_A": 2.48, "over_the_lowest_form_eV": {"r²SCAN": 0.04}}, {"form": "D", "Si": {"height_A": 0.61, "neighbours_A": {"Cu": [2.39, 2.4, 2.41, 2.43, 2.43, 2.45, 2.5, 2.53, 2.53, 2.54, 2.77]}, "next_atom_beyond_those_A": 3.43, "Voronoi_volume_A3": 11.3, "from_the_nearest_Cu_site_A": 0.03, "Bader_charge_e": 0.16}, "emptiest_Cu_site_before_it_was_emptied": {"height_A": 2.15, "neighbours_A": {"Cu": [2.44, 2.44, 2.45, 2.49, 2.49, 2.51, 2.51, 2.53, 2.53, 2.53, 2.53]}, "next_atom_beyond_those_A": 3.38, "Voronoi_volume_A3": 11.5}, "nearest_atom_to_that_site_now_A": 2.3, "Si_to_that_A": 3.5, "over_the_lowest_form_eV": {"r²SCAN": 0.1}}, {"form": "E", "Si": {"height_A": 0.99, "neighbours_A": {"Cu": [2.35, 2.41, 2.44, 2.47, 2.51, 2.54, 2.62, 2.62, 2.64, 2.64, 2.64]}, "next_atom_beyond_those_A": 3.4, "Voronoi_volume_A3": 12.3, "from_the_nearest_Cu_site_A": 0.04, "Bader_charge_e": 0.12}, "emptiest_Cu_site_before_it_was_emptied": {"height_A": 0.6, "neighbours_A": {"Cu": [2.43, 2.43, 2.44, 2.46, 2.47, 2.47, 2.53, 2.53, 2.53, 2.53, 2.74]}, "next_atom_beyond_those_A": 3.39, "Voronoi_volume_A3": 11.6}, "nearest_atom_to_that_site_now_A": 2.29, "Si_to_that_A": 2.39, "over_the_lowest_form_eV": {"r²SCAN": 0.17}}, {"form": "F", "Si": {"height_A": 0.55, "neighbours_A": {"Cu": [2.34, 2.41, 2.43, 2.45, 2.47, 2.48, 2.5, 2.53, 2.56, 2.71]}, "next_atom_beyond_those_A": 3.39, "Voronoi_volume_A3": 12.4, "from_the_nearest_Cu_site_A": 0.08, "Bader_charge_e": 0.18}, "emptiest_Cu_site_before_it_was_emptied": {"height_A": 1.02, "neighbours_A": {"Cu": [2.43, 2.43, 2.44, 2.5, 2.5, 2.53, 2.53, 2.62, 2.62, 2.65, 2.65, 2.68]}, "next_atom_beyond_those_A": 3.46, "Voronoi_volume_A3": 11.6}, "nearest_atom_to_that_site_now_A": 2.27, "Si_to_that_A": 2.35, "over_the_lowest_form_eV": {"r²SCAN": 0.24}}], "lowest_form_over_the_lowest_state_of_Si_here_eV": {"r²SCAN": 0.74, "PBEsol": 0.84, "RPBE": 0.63}, "main_hops": [{"hop": 1, "between_forms": ["A", "A"], "atoms_that_move_A": [["Si", 2.63]], "Si_at_the_top": {"height_A": 0.96, "neighbours_A": {"Cu": [2.26, 2.29, 2.31, 2.35, 2.36, 2.55, 2.57]}, "next_atom_beyond_those_A": 3.03, "Voronoi_volume_A3": 13.3, "Bader_charge_e": 0.29}, "top_over_its_two_ends_eV": {"r²SCAN": [0.5, 0.5]}, "top_over_the_lowest_form_eV": {"r²SCAN": 0.5}}, {"hop": 2, "between_forms": ["A", "D"], "atoms_that_move_A": [["Cu", 2.27]], "Cu_at_the_top": {"height_A": 1.45, "neighbours_A": {"Cu": [2.27, 2.35, 2.4, 2.63, 2.65, 2.84]}, "next_atom_beyond_those_A": 2.89, "Voronoi_volume_A3": 14.4, "Bader_charge_e": 0.14}, "top_over_its_two_ends_eV": {"r²SCAN": [0.6, 0.5]}, "top_over_the_lowest_form_eV": {"r²SCAN": 0.6}}, {"hop": 3, "between_forms": ["one that isn't listed", "one that isn't listed"], "atoms_that_move_A": [["Si", 2.66]], "Si_at_the_top": {"height_A": 0.56, "neighbours_A": {"Cu": [2.28, 2.28, 2.32, 2.4, 2.4, 2.62, 2.62, 2.71, 2.91]}, "next_atom_beyond_those_A": 3.23, "Voronoi_volume_A3": 13.5, "Bader_charge_e": 0.27}, "top_over_the_lowest_form_eV": {"r²SCAN": 0.78}}, {"hop": 4, "between_forms": ["one that isn't listed", "one that isn't listed"], "atoms_that_move_A": [["Cu", 2.2]], "Cu_at_the_top": {"height_A": 0.82, "neighbours_A": {"Cu": [2.3, 2.32, 2.51, 2.59, 2.74, 2.86], "Si": [2.45]}, "next_atom_beyond_those_A": 2.93, "Voronoi_volume_A3": 14.5, "Bader_charge_e": 0.08}, "top_over_the_lowest_form_eV": {"r²SCAN": 0.8}}, {"hop": 5, "between_forms": ["E", "F"], "atoms_that_move_A": [["Si", 2.31]], "Si_at_the_top": {"height_A": 0.3, "neighbours_A": {"Cu": [2.25, 2.26, 2.39, 2.43, 2.51]}, "next_atom_beyond_those_A": 2.82, "Voronoi_volume_A3": 14.3, "Bader_charge_e": 0.26}, "top_over_its_two_ends_eV": {"r²SCAN": [0.66, 0.59]}, "top_over_the_lowest_form_eV": {"r²SCAN": 0.83}}], "lowest_route_along_[1-10]": {"hops_in_a_repeat": 5, "repeat_A": {"[1-10]": 2.53, "[22-1]": 0.0}, "highest_hop": 2, "migration_barrier_eV": {"r²SCAN": 0.6, "PBEsol": 0.59, "RPBE": 0.51}}, "lowest_route_along_[22-1]": {"hops_in_a_repeat": 20, "repeat_A": {"[1-10]": 2.53, "[22-1]": 10.73}, "highest_hop": 5, "migration_barrier_eV": {"r²SCAN": 0.83, "PBEsol": 0.8, "RPBE": 0.74}}}, {"defect": "Si as an interstitial, or on a site beside an interstitial Cu atom", "searched": {"PET-MAD": {"starts": 170, "forms": 40, "paths": 599}, "r²SCAN": {"forms": 6, "paths": 7, "further_tops_looked_at": 18}}, "forms": [{"form": "A", "Si": {"height_A": 0.83, "neighbours_A": {"Cu": [2.15, 2.21, 2.22, 2.32, 2.33, 2.5, 2.5, 2.54, 2.78, 2.78]}, "next_atom_beyond_those_A": 3.09, "Voronoi_volume_A3": 10.4, "from_the_nearest_Cu_site_A": 1.09, "Bader_charge_e": 0.42}, "host_atoms_well_off_their_sites": 1, "over_the_lowest_form_eV": {"r²SCAN": 0.0}}, {"form": "B", "Si": {"height_A": 0.43, "neighbours_A": {"Cu": [2.15, 2.24, 2.24, 2.4, 2.4, 2.44, 2.47, 2.47, 2.69, 2.69]}, "next_atom_beyond_those_A": 2.94, "Voronoi_volume_A3": 10.4, "from_the_nearest_Cu_site_A": 1.13, "Bader_charge_e": 0.39}, "host_atoms_well_off_their_sites": 1, "over_the_lowest_form_eV": {"r²SCAN": 0.06}}, {"form": "C", "Si": {"height_A": 1.36, "neighbours_A": {"Cu": [2.22, 2.28, 2.37, 2.37, 2.38, 2.42, 2.45, 2.48]}, "next_atom_beyond_those_A": 2.8, "Voronoi_volume_A3": 11.0, "from_the_nearest_Cu_site_A": 0.69, "Bader_charge_e": 0.3}, "Cu_atom_farthest_off_a_site": {"height_A": 0.48, "neighbours_A": {"Cu": [2.19, 2.28, 2.38, 2.44, 2.46, 2.48, 2.54, 2.66, 2.78, 2.83], "Si": [2.22]}, "next_atom_beyond_those_A": 3.31, "Voronoi_volume_A3": 10.7, "from_the_nearest_Cu_site_A": 1.17}, "Si_to_that_A": 2.22, "host_atoms_well_off_their_sites": 2, "over_the_lowest_form_eV": {"r²SCAN": 0.23}}, {"form": "D", "Si": {"height_A": 0.95, "neighbours_A": {"Cu": [2.41, 2.44, 2.45, 2.49, 2.52, 2.52, 2.58, 2.59, 2.61, 2.61, 2.69, 2.74]}, "next_atom_beyond_those_A": 3.53, "Voronoi_volume_A3": 11.7, "from_the_nearest_Cu_site_A": 0.1, "Bader_charge_e": 0.09}, "Cu_atom_farthest_off_a_site": {"height_A": 0.87, "neighbours_A": {"Cu": [2.19, 2.23, 2.25, 2.36, 2.37, 2.5, 2.52, 2.58, 2.74]}, "next_atom_beyond_those_A": 2.82, "Voronoi_volume_A3": 10.7, "from_the_nearest_Cu_site_A": 1.12}, "Si_to_that_A": 3.69, "host_atoms_well_off_their_sites": 2, "over_the_lowest_form_eV": {"r²SCAN": 0.38}}, {"form": "E", "Si": {"height_A": 0.04, "neighbours_A": {"Cu": [2.38, 2.4, 2.43, 2.45, 2.46, 2.51, 2.57, 2.63, 2.65, 2.75, 2.85]}, "next_atom_beyond_those_A": 3.04, "Voronoi_volume_A3": 12.1, "from_the_nearest_Cu_site_A": 0.1, "Bader_charge_e": 0.14}, "Cu_atom_farthest_off_a_site": {"height_A": 0.84, "neighbours_A": {"Cu": [2.2, 2.23, 2.26, 2.34, 2.36, 2.51, 2.54, 2.56, 2.69]}, "next_atom_beyond_those_A": 2.85, "Voronoi_volume_A3": 10.7, "from_the_nearest_Cu_site_A": 1.11}, "Si_to_that_A": 2.85, "host_atoms_well_off_their_sites": 2, "over_the_lowest_form_eV": {"r²SCAN": 0.38}}, {"form": "F", "Si": {"height_A": 0.45, "neighbours_A": {"Cu": [2.12, 2.26, 2.27, 2.29, 2.31, 2.49, 2.51, 2.57, 2.61]}, "next_atom_beyond_those_A": 3.01, "Voronoi_volume_A3": 10.6, "from_the_nearest_Cu_site_A": 0.86, "Bader_charge_e": 0.46}, "Cu_atom_farthest_off_a_site": {"height_A": 1.62, "neighbours_A": {"Si": [2.12], "Cu": [2.21, 2.21]}, "next_atom_beyond_those_A": 2.45, "Voronoi_volume_A3": 10.7, "from_the_nearest_Cu_site_A": 1.28}, "Si_to_that_A": 2.12, "host_atoms_well_off_their_sites": 1, "over_the_lowest_form_eV": {"r²SCAN": 0.42}}], "lowest_form_over_the_lowest_state_of_Si_here_eV": {"r²SCAN": 1.48, "PBEsol": 1.56, "RPBE": 1.24}, "main_hops": [{"hop": 1, "between_forms": ["F", "B"], "atoms_that_move_A": [["Si", 1.29]], "Si_at_the_top": {"height_A": 0.45, "neighbours_A": {"Cu": [2.12, 2.26, 2.27, 2.29, 2.31, 2.49, 2.51, 2.57, 2.61]}, "next_atom_beyond_those_A": 3.01, "Voronoi_volume_A3": 10.6, "Bader_charge_e": 0.46}, "top": "Its higher end, as no barrier was found between the two.", "top_over_its_two_ends_eV": {"r²SCAN": [0.0, 0.36]}, "top_over_the_lowest_form_eV": {"r²SCAN": 0.42}}, {"hop": 2, "between_forms": ["B", "E"], "atoms_that_move_A": [["Cu", 2.06], ["Cu", 2.02], ["Cu", 1.04], ["Si", 1.04]], "Si_at_the_top": {"height_A": 0.23, "neighbours_A": {"Cu": [2.41, 2.41, 2.41, 2.43, 2.43, 2.49, 2.53, 2.54, 2.55, 2.57, 2.58, 2.88]}, "next_atom_beyond_those_A": 3.29, "Voronoi_volume_A3": 11.1, "Bader_charge_e": 0.14}, "top_over_its_two_ends_eV": {"r²SCAN": [0.67, 0.35]}, "top_over_the_lowest_form_eV": {"r²SCAN": 0.73}}, {"hop": 3, "between_forms": ["D", "C"], "atoms_that_move_A": [["Cu", 2.13], ["Cu", 1.76], ["Cu", 1.2], ["Cu", 0.97]], "Cu_at_the_top": {"height_A": 1.09, "neighbours_A": {"Cu": [2.14, 2.26, 2.27, 2.28, 2.34, 2.42]}, "next_atom_beyond_those_A": 2.7, "Voronoi_volume_A3": 11.2, "Bader_charge_e": -0.05}, "top_over_its_two_ends_eV": {"r²SCAN": [0.43, 0.58]}, "top_over_the_lowest_form_eV": {"r²SCAN": 0.81}}], "lowest_route_along_[1-10]": {"hops_in_a_repeat": 2, "repeat_A": {"[1-10]": 2.53, "[22-1]": 0.0}, "highest_hop": 1, "migration_barrier_eV": {"r²SCAN": 0.42, "PBEsol": 0.42, "RPBE": 0.38}}, "lowest_route_along_[22-1]": {"hops_in_a_repeat": 12, "repeat_A": {"[1-10]": 2.53, "[22-1]": 10.73}, "highest_hop": 3, "migration_barrier_eV": {"r²SCAN": 0.81, "PBEsol": 0.81, "RPBE": 0.8}}}], "result": {"in the perfect crystal": {"carried_in_r²SCAN_by": "Si in place of Cu, with one Cu vacancy", "activation_energy_eV": {"r²SCAN": 1.82, "PBEsol": 1.87, "RPBE": 1.56}}, "along [1-10]": {"carried_in_r²SCAN_by": "Si in place of Cu, with one Cu vacancy", "activation_energy_eV": {"r²SCAN": 1.35, "PBEsol": 1.43, "RPBE": 1.14}}, "along [22-1]": {"carried_in_r²SCAN_by": "Si in place of Cu, with one Cu vacancy", "activation_energy_eV": {"r²SCAN": 1.57, "PBEsol": 1.64, "RPBE": 1.37}}, "segregation_energy_eV_negative_if_bound": {"r²SCAN": -0.11, "PBEsol": -0.13, "RPBE": -0.11}, "easiest_top_over_the_lowest_state_in_the_perfect_crystal_eV": {"r²SCAN": 1.23, "PBEsol": 1.3, "RPBE": 1.03}, "easiest_direction_less_the_perfect_crystal_eV": {"r²SCAN": -0.47, "PBEsol": -0.43, "RPBE": -0.42}, "agreement": "The methods agree on the sign. In r²SCAN, PBEsol and RPBE the activation energy is lower along the boundary. They span 0.05 eV, or 11% of the largest.", "with_the_segregation_energy_counted": {"about": "That difference plus the segregation energy is the change in the activation energy of the flux of Si, while it's dilute and in equilibrium with the perfect crystal. A strongly bound one soon fills its sites, and then gains less.", "easiest_direction_less_the_perfect_crystal_eV": {"r²SCAN": -0.58, "PBEsol": -0.56, "RPBE": -0.53}, "agreement": "The methods agree on the sign. In r²SCAN, PBEsol and RPBE that flux has a lower activation energy along the boundary. They span 0.05 eV, or 9% of the largest."}, "log10_rates": {"about": "The common logarithm of (kT/h) exp(−E/kT), per second, with that activation energy as E. The prefactor is assumed, and entropies and correlation are left out, so it may be off by a few powers of ten.", "at_100_C": {"easiest direction": {"r²SCAN": -5.3, "PBEsol": -6.4, "RPBE": -2.5, "spread": 3.9}, "perfect crystal": {"r²SCAN": -11.7, "PBEsol": -12.4, "RPBE": -8.2, "spread": 4.2}}, "at_400_C": {"easiest direction": {"r²SCAN": 3.0, "PBEsol": 2.4, "RPBE": 4.6, "spread": 2.2}, "perfect crystal": {"r²SCAN": -0.5, "PBEsol": -0.9, "RPBE": 1.5, "spread": 2.4}}}}, "structures": {"of": "Si in place of Cu, with one Cu vacancy, at the boundary, relaxed in r²SCAN", "cell_A": [[10.1135, 0.0, 0.0], [5.0567, 10.727, 0.0], [0.0, 0.0, 22.9923]], "boundary_at_z_A": 11.5, "symbols": "Cu Cu Cu Cu Cu Cu Cu Cu Cu Cu Cu Cu Cu Cu Cu Cu Cu Cu Cu Cu Cu Cu Cu Cu Cu Cu Cu Cu Cu Cu Cu Cu Cu Cu Cu Cu Cu Cu Cu Cu Cu Cu Cu Cu Cu Cu Cu Cu Cu Cu Cu Cu Cu Cu Cu Cu Cu Cu Cu Cu Cu Cu Cu Cu Cu Cu Cu Cu Cu Cu Cu Cu Cu Cu Cu Cu Cu Cu Cu Cu Cu Cu Cu Cu Cu Cu Cu Cu Cu Cu Cu Cu Cu Cu Cu Cu Cu Cu Cu Cu Cu Cu Cu Cu Cu Cu Cu Cu Cu Cu Cu Cu Cu Cu Cu Cu Cu Cu Cu Cu Cu Cu Cu Cu Cu Cu Cu Cu Cu Cu Cu Cu Cu Cu Cu Cu Cu Cu Cu Cu Cu Cu Cu Cu Cu Cu Cu Cu Cu Cu Cu Cu Cu Cu Cu Cu Cu Cu Cu Cu Cu Cu Cu Cu Cu Cu Cu Cu Cu Cu Cu Cu Cu Cu Cu Cu Cu Cu Cu Cu Cu Cu Cu Cu Cu Cu Cu Cu Cu Cu Cu Cu Cu Cu Cu Cu Cu Cu Cu Cu Cu Cu Cu Cu Cu Cu Cu Cu Cu Cu Cu Cu Cu Cu Si", "lowest_form_A": [[0.63, 7.99, 0.04], [0.63, 4.64, 0.6], [0.63, 0.58, 1.02], [1.9, 6.6, 1.58], [0.63, 1.24, 21.41], [1.9, 5.94, 21.98], [1.9, 10.0, 22.39], [1.9, 2.62, 22.96], [3.16, 7.99, 0.04], [3.16, 4.64, 0.6], [3.16, 0.58, 1.02], [4.42, 6.6, 1.58], [3.16, 1.24, 21.41], [4.42, 5.94, 21.98], [4.42, 10.0, 22.39], [4.42, 2.62, 22.96], [5.69, 7.99, 0.04], [5.69, 4.64, 0.6], [5.69, 0.58, 1.02], [6.95, 6.6, 1.58], [5.69, 1.24, 21.41], [6.95, 5.94, 21.98], [6.95, 10.0, 22.39], [6.95, 2.62, 22.96], [8.22, 7.99, 0.04], [8.22, 4.64, 0.6], [8.22, 0.58, 1.02], [9.48, 6.6, 1.58], [8.22, 1.24, 21.41], [9.48, 5.94, 21.98], [9.48, 10.0, 22.39], [9.48, 2.62, 22.96], [1.9, 9.21, 2.02], [0.63, 2.74, 2.15], [0.63, 5.03, 3.03], [1.9, 0.83, 3.16], [0.63, 7.46, 3.58], [1.9, 3.25, 4.22], [0.63, 9.75, 4.31], [1.9, 5.72, 5.05], [0.64, 1.4, 5.26], [1.9, 8.02, 5.75], [0.64, 3.94, 6.26], [1.9, 10.34, 6.44], [0.64, 6.3, 7.2], [1.91, 2.09, 7.3], [0.63, 8.6, 7.92], [1.91, 4.48, 8.36], [0.64, 0.31, 8.48], [0.66, 2.57, 9.4], [1.9, 6.84, 9.49], [1.89, 9.46, 9.9], [0.64, 4.74, 10.5], [0.63, 8.1, 11.46], [1.93, 2.51, 11.58], [1.9, 6.08, 12.09], [1.88, 10.14, 12.5], [0.65, 4.1, 13.05], [0.64, 1.51, 13.57], [1.9, 7.98, 13.64], [1.9, 5.68, 14.5], [0.62, 9.9, 14.64], [1.9, 3.26, 15.08], [0.63, 7.47, 15.7], [1.9, 0.96, 15.82], [0.63, 5.0, 16.53], [1.89, 9.32, 16.73], [0.63, 2.69, 17.24], [1.89, 6.78, 17.73], [0.63, 0.37, 17.95], [1.9, 4.4, 18.68], [0.63, 8.63, 18.76], [1.9, 2.1, 19.41], [0.63, 6.2, 19.83], [1.9, 10.4, 19.96], [1.9, 8.11, 20.84], [0.63, 3.85, 20.97], [4.43, 9.21, 2.02], [3.16, 2.74, 2.15], [3.16, 5.03, 3.03], [4.42, 0.83, 3.16], [3.16, 7.46, 3.58], [4.43, 3.25, 4.22], [3.16, 9.75, 4.31], [4.43, 5.72, 5.05], [3.16, 1.4, 5.25], [4.43, 8.03, 5.76], [3.16, 3.94, 6.25], [4.44, 10.34, 6.46], [3.16, 6.3, 7.2], [4.42, 2.09, 7.29], [3.17, 8.6, 7.92], [4.42, 4.5, 8.36], [3.18, 0.31, 8.5], [3.19, 2.53, 9.41], [4.42, 6.85, 9.49], [4.42, 9.46, 9.9], [3.16, 4.68, 10.52], [3.16, 8.1, 11.46], [4.41, 2.61, 11.57], [4.42, 6.08, 12.09], [4.43, 10.15, 12.5], [3.15, 4.08, 13.05], [3.18, 1.53, 13.6], [4.43, 7.98, 13.63], [4.42, 5.68, 14.5], [3.16, 9.89, 14.64], [4.43, 3.27, 15.08], [3.16, 7.46, 15.71], [4.43, 0.96, 15.82], [3.16, 5.0, 16.54], [4.43, 9.32, 16.74], [3.16, 2.68, 17.25], [4.43, 6.77, 17.73], [3.16, 0.37, 17.95], [4.43, 4.4, 18.68], [3.16, 8.63, 18.76], [4.42, 2.1, 19.42], [3.16, 6.2, 19.83], [4.42, 10.4, 19.96], [4.42, 8.11, 20.84], [3.16, 3.85, 20.98], [6.95, 9.21, 2.02], [5.69, 2.74, 2.15], [5.69, 5.03, 3.03], [6.95, 0.83, 3.16], [5.69, 7.46, 3.58], [6.96, 3.25, 4.23], [5.69, 9.75, 4.32], [6.96, 5.72, 5.05], [5.69, 1.4, 5.26], [6.96, 8.03, 5.76], [5.69, 3.94, 6.26], [6.96, 10.34, 6.47], [5.69, 6.31, 7.2], [6.96, 2.09, 7.27], [5.7, 8.6, 7.93], [6.96, 4.52, 8.35], [5.69, 0.31, 8.46], [5.69, 2.6, 9.36], [6.96, 6.86, 9.49], [6.97, 9.52, 9.95], [5.69, 4.75, 10.5], [5.69, 0.69, 10.85], [5.7, 8.08, 11.45], [6.95, 2.7, 11.54], [6.96, 6.08, 12.09], [6.98, 10.27, 12.43], [5.68, 4.11, 13.06], [5.69, 1.5, 13.52], [6.96, 8.03, 13.6], [6.95, 5.7, 14.5], [5.7, 9.9, 14.64], [6.95, 3.27, 15.07], [5.69, 7.47, 15.7], [6.95, 0.97, 15.8], [5.69, 5.0, 16.53], [6.96, 9.32, 16.73], [5.69, 2.69, 17.24], [6.96, 6.78, 17.73], [5.69, 0.37, 17.95], [6.96, 4.4, 18.68], [5.69, 8.63, 18.76], [6.95, 2.11, 19.41], [5.69, 6.2, 19.83], [6.95, 10.4, 19.97], [6.95, 8.11, 20.84], [5.69, 3.85, 20.97], [9.48, 9.21, 2.02], [8.22, 2.74, 2.15], [8.22, 5.03, 3.03], [9.48, 0.83, 3.17], [8.22, 7.46, 3.58], [9.48, 3.25, 4.23], [8.22, 9.75, 4.32], [9.49, 5.72, 5.05], [8.22, 1.4, 5.26], [9.48, 8.03, 5.76], [8.22, 3.95, 6.26], [9.48, 10.34, 6.46], [8.23, 6.32, 7.21], [9.5, 2.09, 7.28], [8.22, 8.61, 7.95], [9.5, 4.5, 8.36], [8.21, 0.31, 8.45], [8.21, 2.6, 9.35], [9.49, 6.85, 9.49], [9.48, 9.48, 9.92], [8.23, 4.75, 10.49], [8.22, 0.69, 10.88], [8.22, 8.1, 11.45], [9.49, 2.68, 11.55], [9.49, 6.08, 12.09], [9.44, 10.21, 12.45], [8.22, 4.11, 13.06], [8.21, 1.51, 13.53], [9.48, 8.01, 13.62], [9.49, 5.7, 14.5], [8.21, 9.92, 14.62], [9.48, 3.26, 15.06], [8.22, 7.47, 15.69], [9.48, 0.96, 15.8], [8.22, 5.0, 16.52], [9.48, 9.32, 16.73], [8.22, 2.69, 17.24], [9.48, 6.78, 17.73], [8.22, 0.37, 17.94], [9.48, 4.4, 18.68], [8.22, 8.63, 18.76], [9.48, 2.11, 19.41], [8.22, 6.2, 19.83], [9.48, 10.4, 19.97], [9.48, 8.11, 20.84], [8.22, 3.85, 20.97], [0.58, 0.67, 10.86]], "top_of_the_easiest_route_A": [[0.63, 7.99, 0.04], [0.63, 4.64, 0.6], [0.63, 0.58, 1.02], [1.9, 6.6, 1.58], [0.63, 1.24, 21.41], [1.9, 5.94, 21.98], [1.9, 10.0, 22.39], [1.9, 2.62, 22.96], [3.16, 7.99, 0.04], [3.16, 4.64, 0.6], [3.16, 0.58, 1.02], [4.42, 6.6, 1.58], [3.16, 1.24, 21.41], [4.42, 5.94, 21.98], [4.42, 10.0, 22.39], [4.42, 2.62, 22.96], [5.69, 7.99, 0.04], [5.69, 4.64, 0.6], [5.69, 0.58, 1.02], [6.95, 6.6, 1.58], [5.69, 1.24, 21.41], [6.95, 5.94, 21.98], [6.95, 10.0, 22.39], [6.95, 2.62, 22.96], [8.22, 7.99, 0.04], [8.22, 4.64, 0.6], [8.22, 0.58, 1.02], [9.48, 6.6, 1.58], [8.22, 1.24, 21.41], [9.48, 5.94, 21.98], [9.48, 10.0, 22.39], [9.48, 2.62, 22.96], [1.9, 9.21, 2.01], [0.63, 2.74, 2.14], [0.63, 5.02, 3.02], [1.89, 0.83, 3.17], [0.63, 7.44, 3.58], [1.89, 3.25, 4.23], [0.64, 9.74, 4.28], [1.89, 5.71, 5.05], [0.62, 1.4, 5.27], [1.9, 8.02, 5.76], [0.64, 3.92, 6.27], [1.89, 10.33, 6.45], [0.64, 6.29, 7.21], [1.92, 2.09, 7.33], [0.63, 8.6, 7.92], [1.92, 4.47, 8.36], [0.64, 0.31, 8.46], [0.75, 2.57, 9.43], [1.92, 6.82, 9.49], [1.89, 9.48, 9.89], [0.65, 4.74, 10.5], [0.63, 8.12, 11.43], [1.91, 2.57, 11.68], [1.93, 6.07, 12.04], [1.9, 10.15, 12.5], [0.64, 4.13, 13.08], [0.64, 1.52, 13.6], [1.9, 7.98, 13.61], [1.91, 5.71, 14.5], [0.64, 9.9, 14.64], [1.9, 3.28, 15.09], [0.64, 7.49, 15.7], [1.9, 0.97, 15.83], [0.64, 5.01, 16.53], [1.9, 9.33, 16.74], [0.64, 2.7, 17.25], [1.9, 6.78, 17.73], [0.63, 0.38, 17.96], [1.9, 4.41, 18.68], [0.64, 8.63, 18.76], [1.9, 2.12, 19.42], [0.64, 6.21, 19.83], [1.9, 10.4, 19.97], [1.9, 8.11, 20.84], [0.63, 3.85, 20.98], [4.42, 9.21, 2.01], [3.16, 2.74, 2.15], [3.16, 5.03, 3.03], [4.42, 0.83, 3.17], [3.16, 7.46, 3.58], [4.42, 3.25, 4.22], [3.16, 9.75, 4.31], [4.42, 5.72, 5.05], [3.16, 1.39, 5.28], [4.43, 8.02, 5.76], [3.16, 3.93, 6.25], [4.41, 10.33, 6.46], [3.16, 6.3, 7.2], [4.38, 2.1, 7.35], [3.17, 8.59, 7.93], [4.4, 4.49, 8.36], [3.14, 0.16, 8.23], [3.3, 1.49, 10.05], [4.42, 6.83, 9.49], [4.43, 9.48, 9.9], [3.17, 4.47, 10.51], [3.16, 8.12, 11.44], [4.48, 2.67, 11.71], [4.4, 6.07, 12.05], [4.47, 10.17, 12.5], [3.16, 4.13, 13.09], [3.19, 1.54, 13.63], [4.44, 7.98, 13.61], [4.43, 5.71, 14.5], [3.18, 9.89, 14.63], [4.45, 3.28, 15.09], [3.17, 7.48, 15.7], [4.44, 0.97, 15.83], [3.17, 5.01, 16.53], [4.43, 9.33, 16.74], [3.17, 2.7, 17.25], [4.43, 6.78, 17.73], [3.17, 0.38, 17.96], [4.43, 4.41, 18.68], [3.16, 8.63, 18.76], [4.43, 2.12, 19.42], [3.16, 6.21, 19.83], [4.43, 10.4, 19.97], [4.43, 8.11, 20.84], [3.16, 3.85, 20.98], [6.95, 9.2, 2.01], [5.69, 2.74, 2.15], [5.69, 5.02, 3.02], [6.95, 0.83, 3.17], [5.69, 7.44, 3.58], [6.95, 3.25, 4.23], [5.67, 9.74, 4.28], [6.95, 5.69, 5.05], [5.68, 1.41, 5.28], [6.96, 7.99, 5.75], [5.67, 3.92, 6.27], [6.9, 10.29, 6.36], [5.69, 6.3, 7.2], [6.93, 2.09, 7.32], [5.7, 8.6, 7.93], [6.94, 4.49, 8.36], [5.64, 0.32, 8.45], [5.6, 2.61, 9.41], [6.96, 6.86, 9.49], [6.98, 9.56, 9.93], [5.7, 4.76, 10.5], [5.71, 0.72, 10.87], [5.71, 8.09, 11.43], [6.97, 2.72, 11.56], [6.97, 6.1, 12.09], [7.0, 10.29, 12.43], [5.72, 4.16, 13.1], [5.72, 1.5, 13.56], [6.97, 8.04, 13.6], [6.98, 5.73, 14.51], [5.71, 9.9, 14.64], [6.97, 3.28, 15.08], [5.7, 7.49, 15.69], [6.97, 0.97, 15.81], [5.7, 5.01, 16.53], [6.96, 9.33, 16.74], [5.7, 2.7, 17.25], [6.96, 6.79, 17.73], [5.7, 0.38, 17.96], [6.96, 4.41, 18.68], [5.69, 8.63, 18.76], [6.96, 2.12, 19.42], [5.69, 6.21, 19.82], [6.95, 10.4, 19.97], [6.96, 8.11, 20.85], [5.69, 3.85, 20.98], [9.48, 9.2, 2.01], [8.21, 2.74, 2.15], [8.22, 5.02, 3.02], [9.48, 0.84, 3.17], [8.21, 7.43, 3.58], [9.48, 3.24, 4.23], [8.21, 9.73, 4.28], [9.48, 5.68, 5.05], [8.21, 1.4, 5.28], [9.48, 7.99, 5.74], [8.22, 3.91, 6.27], [9.52, 10.3, 6.36], [8.22, 6.25, 7.2], [9.49, 2.09, 7.32], [8.22, 8.51, 7.93], [9.51, 4.47, 8.37], [8.19, 0.31, 8.45], [8.2, 2.6, 9.37], [9.5, 6.86, 9.49], [9.45, 9.55, 9.91], [8.23, 4.76, 10.5], [8.23, 0.7, 10.88], [8.23, 8.12, 11.44], [9.5, 2.69, 11.55], [9.51, 6.1, 12.09], [9.45, 10.23, 12.45], [8.24, 4.13, 13.07], [8.23, 1.52, 13.54], [9.49, 8.03, 13.61], [9.49, 5.72, 14.51], [8.22, 9.93, 14.63], [9.49, 3.28, 15.08], [8.23, 7.5, 15.7], [9.48, 0.97, 15.82], [8.23, 5.01, 16.53], [9.49, 9.34, 16.74], [8.23, 2.69, 17.25], [9.49, 6.79, 17.73], [8.22, 0.38, 17.96], [9.49, 4.41, 18.68], [8.22, 8.63, 18.77], [9.48, 2.11, 19.42], [8.22, 6.21, 19.83], [9.48, 10.4, 19.97], [9.48, 8.11, 20.84], [8.22, 3.85, 20.98], [0.62, 0.7, 10.85]]}, "run_times": ["search for forms and paths on the learned potential PET-MAD, 18 runs (107 to 217 atoms): 2 to 3,763 s each on 8 vCPUs (AMD EPYC, AMD EPYC 9755).", "search for forms and paths on the learned potential PET-MAD, 2 runs (215 to 217 atoms): 3,006 to 4,461 s each on 16 vCPUs (AMD EPYC 9755, Intel Xeon 6975P-C).", "force constants on the learned potential PET-MAD, from which DFT's optimiser starts, 28 runs (215 to 217 atoms): 71 to 487 s each on 8 vCPUs (AMD EPYC 9755).", "r²SCAN relaxations of forms, paths and saddles in the DFT code, 31 runs (215 to 217 atoms): 11 to 135 s each on one H100.", "r²SCAN single point, with a search for lower electronic states, in the DFT code, 22 runs (215 to 217 atoms): 58 to 67 s each on one H100.", "PBEsol stresses of the perfect crystal, for its lattice, in the DFT code (1 atoms): 4 s on 16 vCPUs (AMD EPYC).", "PBEsol single point, with a search for lower electronic states, in the DFT code, 9 runs (215 to 217 atoms): 33 to 42 s each on one H100.", "RPBE stresses of the perfect crystal, for its lattice, in the DFT code (1 atoms): 5 s on 16 vCPUs (AMD EPYC).", "RPBE single point, with a search for lower electronic states, in the DFT code, 9 runs (215 to 217 atoms): 35 to 43 s each on one H100.", "r²SCAN single point, with a search for lower electronic states, in the DFT code, 6 runs (107 to 216 atoms): 30 to 57 s each on one H200.", "PBEsol single point, with a search for lower electronic states, in the DFT code (216 atoms): 32 s on one H200.", "RPBE single point, with a search for lower electronic states, in the DFT code (216 atoms): 31 s on one H200.", "r²SCAN relaxations of forms, paths and saddles in the DFT code, 5 runs (107 to 108 atoms): 242 to 568 s each on 8 vCPUs (AMD EPYC, Intel Xeon).", "PBEsol single point, with a search for lower electronic states, in the DFT code, 5 runs (107 to 108 atoms): 311 to 605 s each on 8 vCPUs (AMD EPYC, Intel Xeon).", "RPBE single point, with a search for lower electronic states, in the DFT code, 5 runs (107 to 108 atoms): 339 to 707 s each on 8 vCPUs (AMD EPYC, Intel Xeon).", "r²SCAN single point, with a search for lower electronic states, in the DFT code (108 atoms): 371 s on 16 vCPUs (AMD EPYC)."]}